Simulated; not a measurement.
{"formula": "C3H16N6O2S3", "space_group": "C2/c", "property": "band gap", "method": {"name": "HSE06, without phonons or spin–orbit coupling, but for the values that name the coupling", "program": "dft", "known_error": "In our tests on crystals of molecules or rare-gas atoms, HSE06's gap was 2 to 4.6 eV narrower than our G₀W₀'s and 3.8 narrower than one measured band gap, though 0.3 above one edge of absorption."}, "notes": ["HSE06's band edges were sought on its k-mesh, at points where the ground state's bands lie at or near their edges, and where its own levels pointed to a narrower gap. So a place that symmetry doesn't fix is usually taken from those bands, and is only rough.", "Coordinates of k are in the reciprocal axes of the conventional cell."], "structure": {"cell": {"a": 7.912, "b": 8.72, "c": 16.414, "beta": 88.11}, "sites": [["C", "4e", 0, 0.1841, 0.25], ["C", "8f", 0.1251, 0.1386, 0.5637], ["H", "8f", 0.0079, 0.2257, 0.0305], ["H", "8f", 0.1122, 0.3987, 0.1181], ["H", "8f", 0.127, 0.0109, 0.7794], ["H", "8f", 0.1441, 0.086, 0.4434], ["H", "8f", 0.1952, 0.4762, 0.9624], ["H", "8f", 0.2115, 0.464, 0.3606], ["H", "8f", 0.2364, 0.1612, 0.2953], ["H", "8f", 0.2725, 0.3137, 0.0873], ["O", "8f", 0.1725, 0.3677, 0.0678], ["N", "8f", 0.084, 0.1515, 0.4862], ["N", "8f", 0.1308, 0.1055, 0.2771], ["N", "8f", 0.2442, 0.0377, 0.5823], ["S", "4e", 0, 0.3816, 0.25], ["S", "8f", 0.0244, 0.2461, 0.6382]], "relaxed_in": "r²SCAN+rVV10", "starting_structure": "a calculated one from the Materials Project"}, "values": {"band_gap_eV": 4.85, "gap_type": "indirect", "valence_top_at": "zone-boundary point k = (0, 1, 0)", "conduction_bottom_at": "near k = (0.33, 0.28, 0.37)", "least_direct_gap_eV": 4.91, "least_direct_gap_at": "near k = (0.27, 0.26, 0.36)", "band_gap_with_spin_orbit_eV": 4.85}, "ground_state": {"method": "r²SCAN+rVV10", "program": "dft", "energy_above_hull_meV_per_atom": 30, "band_gap_eV": 3.99, "magnetic_order": "none"}, "notes_on_the_results": {"notes": ["Spin–orbit coupling doesn't change the gap in r²SCAN on this structure, and so is taken not to change HSE06's."]}, "run_times": {"this_property": ["HSE06 single point with band energies (60 atoms, 15 k-points, bands at 8 k-points): 32 s on 16 vCPUs (AMD EPYC).", "r²SCAN single point, 2 runs (60 atoms): 7 s (16 k-points) and 16 s (96 k-points) on 16 vCPUs (AMD EPYC).", "r²SCAN single point with band energies, 3 runs (60 atoms, 16 k-points): from 12 s (bands at 30 k-points) to 24 s (bands at 43 k-points) on 16 vCPUs (AMD EPYC), summing to 50 s.", "r²SCAN+SOC single point with band energies (60 atoms, 16 k-points, with a search for the band edges over many further k-points): 16 s on 16 vCPUs (AMD EPYC).", "Together these used 32 vCPU-minutes.", "Of these, the runs added for a study of the band edges with spin–orbit coupling (methods run: r²SCAN, r²SCAN+SOC) used 24 vCPU-minutes.", "A calculation may also rest on runs that weren't added for it."]}}